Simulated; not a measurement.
{"formula": "Rb4NpSe5", "space_group": "I4", "property": "electric field gradients and quadrupole couplings", "method": {"name": "r²SCAN+rVV10", "program": "dft", "known_error": "In our tests on 74 crystals, none a known magnet or with a U, 83 quadrupole couplings lay typically 10% from the measured ones, but small ones can be far off, and in four salts with nearly degenerate d orbitals Fe's Mössbauer splittings were mostly 1.6 to 3 times too large."}, "notes": ["The gradients are for atoms at rest. Vzz is the tensor's principal value of largest size. A coupling is the size of eQVzz/h, for the isotope's tabulated quadrupole moment Q (Stone, IAEA, INDC(NDS)-0833, 2021). A site's number counts its element's sites in the structure's order.", "Spin–orbit coupling is left out, which can move the gradients at and beside Np. In our tests it moved some heavy elements' by next to nothing, and Bi's in Bi₂Se₃ by over half.", "The gradients are those of the magnetic state, whose order, uneven filling of the orbitals or slight distortion can give a site a gradient or an asymmetry that the structure's symmetry forbids. Where it makes a site's atoms differ, the largest is given. An NQR line leaves out the hyperfine field of that order, which would split it.", "The remaining notes are on the crystal's structure and ground state.", "A partly filled 5f shell has several states in r²SCAN, and a calculation can end in one that is up to 0.1 eV per atom above the lowest, with another gap and another ranking of the magnetic orders.", "The ground state's moments on neptunium are the spins alone, without the orbital moments that spin–orbit coupling brings. The real moments on neptunium, and their order, may be quite different, or they may vanish.", "r²SCAN puts the filled 5f levels of neptunium too high and the empty ones too low, which can close a gap, and then makes its magnetic order unreliable.", "r²SCAN+rVV10 can give a metal moments that are too large, or that the real one lacks, and can choose the wrong order."], "caution": "Some of these results are doubtful; see the notes after them.", "structure": {"cell": {"a": 10.378, "c": 6.671}, "sites": [["Rb", "8c", 0.0825, 0.3047, 0], ["Np", "2a", 0, 0, 0.4657], ["Se", "2a", 0, 0, 0.0622], ["Se", "8c", 0.0853, 0.2429, 0.502]], "relaxed_in": "r²SCAN+rVV10", "starting_structure": "a calculated one from the Alexandria database"}, "values": {"sites": {"Rb": {"Vzz_1e21_V_per_m2": 3.46, "asymmetry": 0.49, "Vzz_axis": "at right angles to c", "isotope": "87Rb", "quadrupole_coupling_size_MHz": 11.2, "highest_NQR_line_MHz": 5.81}, "Np": {"Vzz_1e21_V_per_m2": null}, "Se1": {"Vzz_1e21_V_per_m2": 6.41, "asymmetry": 0.0}, "Se2": {"Vzz_1e21_V_per_m2": 7.63, "asymmetry": 0.87}}}, "ground_state": {"method": "r²SCAN+rVV10", "program": "dft", "energy_above_hull_meV_per_atom": 144, "magnetic_order": "ferromagnetic", "kind_of_order_is_decided_in_this_method": false}, "notes_on_the_results": {"notes": ["In 10²¹ V/m², Vzz comes out as +41.8 (asymmetry 0.00) at Np. That isn't given as a value, since the f shell may be partly filled, and this calculation can't be relied on for which of its orbitals are filled.", "At Se1 and Se2, a coarser mesh of k-points may change the gradient by up to a quarter, or by 0.04 × 10²¹ V/m² where it is small.", "Where the asymmetry is near 1, Vzz's sign and axis say little.", "The remaining notes are on the crystal's structure and ground state.", "The magnetic order is undecided, since the lowest states are too close to rank with confidence."]}, "run_times": {"this_property": ["r²SCAN+rVV10 single point with electric field gradients, 2 runs (10 atoms, spin-polarised): 2.1 min (640 k-points) and 4.5 min (1,215 k-points) on 16 vCPUs (Intel Xeon)."]}}